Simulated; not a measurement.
{"formula": "Pt2NiGe", "space_group": "Fmmm", "property": "electric field gradients and quadrupole couplings", "method": {"name": "r²SCAN", "program": "our DFT code", "known_error": "These runs use's own PAW data, which differ from the ground state's."}, "notes": ["The gradients are for atoms at rest. Vzz is the tensor's principal value of largest size. A coupling is the size of eQVzz/h, for the isotope's tabulated quadrupole moment Q (Stone, IAEA, INDC(NDS)-0833, 2021). A site's number counts its element's sites in the structure's order.", "Spin–orbit coupling is left out, which can move the gradients at and beside Pt. In our tests it moved some heavy elements' by next to nothing, and Bi's in Bi₂Se₃ by over half."], "caution": "Some of these results are doubtful; see the notes after them.", "values": {"sites": {"Pt1": {"Vzz_1e21_V_per_m2": -18.7, "asymmetry": 0.34, "Vzz_axis": "along c"}, "Pt2": {"Vzz_1e21_V_per_m2": -16.3, "asymmetry": 0.31, "Vzz_axis": "along b"}, "Ni": {"Vzz_1e21_V_per_m2": -4.61, "asymmetry": 0.57, "isotope": "61Ni", "quadrupole_coupling_size_MHz": 18.1, "highest_NQR_line_MHz": 9.52}, "Ge": {"Vzz_1e21_V_per_m2": -4.39, "asymmetry": 0.92, "isotope": "73Ge", "quadrupole_coupling_size_MHz": 20.8, "highest_NQR_line_MHz": 3.22}}}, "structure": {"cell": {"a": 7.365, "b": 7.681, "c": 7.848}, "sites": [["Pt", "8f", 0.25, 0.25, 0.25], ["Pt", "8g", 0.1965, 0, 0], ["Ni", "8h", 0, 0.3024, 0], ["Ge", "8i", 0, 0, 0.2661]], "relaxed_in": "r²SCAN", "starting_structure": "a calculated one from the Materials Project"}, "ground_state": {"method": "r²SCAN", "program": "our DFT code", "energy_above_hull_meV_per_atom": 16, "magnetic_order": "none"}, "notes_on_the_results": {"notes": ["By Löwdin's projections in our DFT code, Pt1's d orbitals hold 9.02 electrons, and dxy + dx²−y² − (dxz + dyz)/2 − dz² is −0.05, with z along the axis of Vzz; Pt2's d orbitals hold 9.02 electrons, and dxy + dx²−y² − (dxz + dyz)/2 − dz² is −0.08, with z along the axis of Vzz. These counts move charge from anions to cations, so they compare only between sites with like neighbours, and to about 0.03 electron. A positive imbalance makes Vzz more positive, but uneven p orbitals, which aren't counted, often outweigh it.", "The gradient at Pt1 and Pt2 is what is left of large parts that cancel.", "The gradient at Ni is less sure than the known error says. In our repeats of gradients over 0.3 × 10²¹ V/m² that passed our other checks, our DFT code's and VASP's sizes differed by over a quarter at 17 of 48 sites of Ni, against 4% of the sites of most other elements.", "At Ni and Ge, a coarser mesh of k-points may change the gradient by up to a quarter, or by 0.04 × 10²¹ V/m² where it is small.", "We haven't compared a gradient at Pt1 and Pt2 with measurement, so the known error doesn't cover it.", "Where the asymmetry is near 1, Vzz's sign and axis say little."]}, "run_times": {"this_property": ["Our DFT code, r²SCAN single point with electric field gradients (8 atoms, 16×16×16 k-mesh): 2.8 min on 4 vCPUs (Intel Xeon).", "Our DFT code, r²SCAN single point with electric field gradients on a coarser k-mesh as a check (8 atoms, 12×12×12 k-mesh): 42 s on 4 vCPUs (Intel Xeon).", "Our DFT code, r²SCAN single point (8 atoms, 800 k-points): 34 s on 4 vCPUs (AMD EPYC).", "Together these used 16 vCPU-minutes."]}}